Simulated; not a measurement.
{"formula": "Ag4TeO5", "space_group": "C2/c", "property": "band gap", "method": {"name": "HSE06, without phonons or spin–orbit coupling, but for the values that name the coupling", "program": "dft", "known_error": "In our tests on 80 compounds of Cu or Ag, HSE06 missed the measured gap by 0.35 eV on average, and was usually too narrow."}, "notes": ["The change that spin–orbit coupling makes to the gap is from HSE06 made self-consistent with it.", "Coordinates of k are in the reciprocal axes of the conventional cell.", "The remaining notes are on the crystal's structure and ground state.", "A crystal with this formula and space group has been made, but this one began from another, predicted structure, and needn't have the same arrangement of atoms."], "caution": "The crystal's structure or ground state is in some doubt; see the notes after the results.", "structure": {"cell": {"a": 16.05, "b": 6.24, "c": 11.339, "beta": 105.28}, "sites": [["Ag", "4c", 0.25, 0.25, 0], ["Ag", "4e", 0, 0.0794, 0.25], ["Ag", "8f", 0.0624, 0.232, 0.0284], ["Ag", "8f", 0.0914, 0.3669, 0.7539], ["Ag", "8f", 0.2017, 0.1002, 0.2306], ["Te", "8f", 0.1499, 0.2761, 0.4946], ["O", "8f", 0.0581, 0.4358, 0.3926], ["O", "8f", 0.0884, 0.1491, 0.6003], ["O", "8f", 0.124, 0.0317, 0.3886], ["O", "8f", 0.1813, 0.4819, 0.1029], ["O", "8f", 0.2607, 0.1298, 0.5934]], "relaxed_in": "r²SCAN", "starting_structure": "a calculated one from the Alexandria database"}, "values": {"band_gap_eV": 1.0, "gap_type": "direct", "valence_top_at": "Γ", "conduction_bottom_at": "Γ", "least_direct_gap_eV": 1.0, "band_gap_with_spin_orbit_eV": 0.99, "least_direct_gap_with_spin_orbit_eV": 0.99}, "ground_state": {"method": "r²SCAN", "program": "dft", "energy_above_hull_meV_per_atom": 10, "band_gap_eV": 0.24, "band_gap_with_spin_orbit_eV": 0.24, "magnetic_order": "none"}, "notes_on_the_results": {"notes": ["The valence bands are as high at a point near k = (0, 0.4, 0), to within 0.01 eV.", "The coupling changes the ground state's gap by at most a third, and on average narrows its direct gaps by under a third of the least one, so the bands are taken not to be inverted by it.", "The remaining notes are on the crystal's structure and ground state.", "The crystal's relaxation moved far from the starting structure.", "The ground state's band edges weren't searched for again with spin–orbit coupling, so its gap with that may be too wide."]}, "run_times": {"this_property": ["HSE06 single point with band energies, 2 runs (40 atoms, bands at 5 k-points): 51 s (24 k-points) and 2.8 min (30 k-points) on 32 vCPUs.", "HSE06 single point with band energies (40 atoms, 9 k-points, bands at 7 k-points): 49 s on 16 vCPUs (AMD EPYC).", "HSE06+SOC single point with band energies, 2 runs (40 atoms, 24 k-points): 9.2 min (bands at 1 k-point) and 11 min (bands at 5 k-points) on 32 vCPUs (AMD EPYC).", "Together these used 13 vCPU-hours."]}}